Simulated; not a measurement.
{"material": "amorphous Si₅₇H₃₀N₁₃ at 2.088 g/cm³", "nominal_atomic_percent": {"H": 30.0, "N": 13.0, "Si": 57.0}, "how_its_cells_were_made": "Learned potentials (NEPs) cooled 6 melts of about 129 atoms (starting temperature 2800 to 3100 K) at 6.2 to 26 K/ps, at the stated density. Of several coolings of each, the amorphous one of lowest energy was annealed by the learned potential PET-MAD. The amorphous ones were 6 from NEP89. VASP, in r²SCAN+rVV10 without spin, then relaxed each glass's atoms at 0 K. Springs hindered gas molecules from forming while it was hot. The density is an input. So fast a quench leaves far more dangling bonds than a real film has, and the composition may really crystallise or unmix.", "cells": 6, "density": {"method": "It's an input.", "g_per_cm3": 2.09}, "pressure": {"method": "The static pressure at that density, in r²SCAN+rVV10 by our DFT code.", "known_error": "It was within 1.5 GPa of VASP's in 19 films. It depends on the quench, and isn't a prediction of a deposited film's stress.", "gpa": 1.1}, "thermal_conductivity": {"method": "Calculated by the harmonic theory of Allen and Feldman, in r²SCAN+rVV10 without spin, by our plane-wave PAW DFT code. That relaxed each cell's atoms again at its volume, to 0.003 eV/Å, and found its force constants by perturbation theory, at 500 eV and the k-point (¼, ¼, ¼). They were interpolated to 4×4×4 wavevectors, with the long-ranged forces of the Born charges. Those forces are left out in cells 1, 2, 4 and 5, where the filled and empty levels at that k-point, which may be a defect's, lie within 0.5 eV, and the levels there are smeared by 0.05 eV. A mode's diffusivity sums its couplings to the others by the heat flux, and we gave that sum's delta function a Gaussian's standard deviation of 1.2 meV, which is four spacings of the lower half of the modes. The modes have Bose–Einstein statistics, and the structure is frozen at every temperature. Anharmonicity, the long free paths of sound waves, any electrons' heat and a film's interfaces are left out.", "known_error": "It failed its check, and can read far too low. For 17 films of silicon nitride, silicon and carbon at room temperature, it gave a median 0.7 of the measured value, and 0.4 to 1.0 for eight in ten. It told them apart no better than one constant does. Hydrogenated silicon came out at a third of the measured value, and a bulk diamond-like carbon at under a tenth. Three carbon films read 0.8 to 1.5 at room temperature, and 0.4 to 0.9 at 100 K.", "numerical_tests": "In tests on ten networks' cells, more k-points moved the value at 300 K by 1% or less, and the Born charges' forces by up to 3%. Twice the atoms raised silicon's by 11%. VASP's force constants, with our own sum, agreed within about 1% in one cell.", "cautions": ["Some of these results are doubtful; see the notes after them."], "at_300_k_w_per_m_k": 0.551, "its_standard_error_over_the_cells": 0.01, "by_cell_at_300_k_w_per_m_k": {"1": 0.555, "2": 0.517, "3": 0.558, "4": 0.536, "5": 0.591, "6": 0.551}, "thermal_diffusivity_at_300_k_mm2_per_s": 0.315, "by_temperature_w_per_m_k": {"100 K": 0.326, "150 K": 0.426, "200 K": 0.487, "250 K": 0.525, "300 K": 0.551, "400 K": 0.582, "500 K": 0.599, "600 K": 0.609}, "notes_on_the_results": {"cautions": ["In cells 1 and 6, halving or doubling the Gaussian changes the value at 100 K by 10 to 11%."]}}, "minimum_thermal_conductivity": {"method": "Cahill and Pohl's formula, for comparison, with the speeds of sound from Voigt's averages of VASP's r²SCAN+rVV10 elastic constants. For those a learned potential proposed how the ions follow a strain.", "known_error": "For 17 films, the value at 300 K was a median 0.75 of the measured one, and 0.55 to 1.5 for eight in ten. It told them apart no better than one constant does.", "longitudinal_and_transverse_speeds_km_per_s": [6.78, 3.89], "at_300_k_w_per_m_k": 1.1, "at_high_temperature_w_per_m_k": 1.4}, "thermodynamics": {"method": "Our harmonic sums over the same r²SCAN+rVV10 modes of our DFT code, at constant volume.", "known_error": "They weren't checked against measurements. They leave out anharmonicity, expansion, the glass transition and the configurational entropy.", "heat_capacity_j_per_g_k": {"100 K": 0.3, "150 K": 0.477, "200 K": 0.626, "250 K": 0.745, "300 K": 0.839, "400 K": 0.97, "500 K": 1.06, "600 K": 1.11}, "vibrational_entropy_at_300_k_j_per_k_and_mole_of_atoms": 14.3, "zero_point_energy_mev_per_atom": 120.0}, "vibrations": {"method": "Our sums over the same harmonic r²SCAN+rVV10 modes and Allen–Feldman diffusivities of our DFT code, with the cells pooled. A participation ratio is 1 where all atoms share a mode's energy equally.", "known_error": "They weren't checked against measurements. In four cells of various glasses, VASP's wavenumbers agreed within about 5 cm⁻¹ (root mean square). So small a cell describes the lowest band poorly, and overstates a localised mode's participation ratio.", "columns": ["per cent of the modes", "their mean diffusivity in mm²/s", "per cent of the conductivity at 300 K", "their mean participation ratio at Γ", "per cent of the infrared intensity at Γ, by the Born charges of cells 3 and 6"], "by_wavenumber_per_cm": {"0 to 200": [20.2, 0.595, 60.7, 0.36, 1.4], "200 to 400": [21.1, 0.305, 28.4, 0.34, 3.7], "400 to 600": [24.0, 0.107, 9.0, 0.21, 9.6], "600 to 800": [12.0, 0.047, 1.3, 0.07, 23.7], "800 to 1000": [10.3, 0.045, 0.6, 0.09, 41.5], "1000 to 1200": [1.9, 0.009, 0.0, 0.03, 3.4], "1200 to 1400": [0.3, 0.001, 0.0, 0.01, 1.9], "1400 to 1600": [0.3, 0.0, 0.0, 0.02, 0.2], "1600 to 1800": [0.1, 0.0, 0.0, 0.01, 0.0], "2000 to 2200": [5.3, 0.003, 0.0, 0.01, 9.5], "2200 to 2400": [3.2, 0.003, 0.0, 0.01, 3.7], "3200 to 3400": [0.1, 0.0, 0.0, 0.01, 0.1], "3400 to 3600": [1.1, 0.0, 0.0, 0.01, 1.1], "3600 to 3800": [0.1, 0.0, 0.0, 0.02, 0.0]}}, "run_times": ["r²SCAN+rVV10 relaxation, perturbation theory and Allen–Feldman sums in our DFT code, 4 runs (126 to 130 atoms): 1,674 to 2,183 s each on 16 vCPUs (AMD EPYC).", "r²SCAN+rVV10 relaxation, perturbation theory with a field and Allen–Feldman sums in our DFT code, 2 runs (126 to 130 atoms): 1,816 to 1,868 s each on 16 vCPUs (AMD EPYC)."]}